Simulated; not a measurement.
{"material": "amorphous La₅₈Si₃₇Ti₅ oxynitride with 17% N", "family": "silicate, aluminate and oxynitride glasses", "design": {"Al": 0, "Mg": 0, "Sr": 0, "La": 58, "Y": 0, "Sc": 0, "Ta": 0, "Ti": 5, "nitrogen": 17}, "nominal_atomic_percent": {"La": 22.52, "Si": 14.36, "Ti": 1.94, "O": 50.78, "N": 10.4}, "method": "A learned potential (a NEP fitted to r²SCAN) cooled 16 melts of about 400 atoms from 3601 K at 7 K/ps in LAMMPS. Anions were kept from pairing in the melts, and any percentage of N in the name is of the anions. The densities and neighbours are the potential's, at 300 K, over the 16 that stayed amorphous. The mean coordination counts the anions around a cation, which lie within 3.2 Å of La, 2.1 Å of Si and 2.55 Å of Ti, or 0.1 Å more for nitrogen. The neighbours are counted in the same way. The rest are means over small cells, which the potential quenched faster. r²SCAN in the DFT code relaxed the atoms without spin, in a cell whose volume the potential had set, and HSE06 was run on the result. A gap lies between a cell's highest filled and lowest empty levels at Γ, so tail and defect states count. The formation energy is from the elements' crystals and O₂ and N₂ molecules, with no correction. The quench is many orders of magnitude faster than any real melt's, and the glass has no hydrogen or pores, so a deposited film may be denser or lighter. This composition may crystallise, unmix or lose nitrogen when it is really melted.", "check_against_measurements": {"summary": "This method's density was compared with 56 measurements on bulk silicate, aluminate and oxynitride glasses, of which 23 were new after the potential's last refit. It was 4% low on average and 11% low at worst, in the only glass with Ta, and a change between two glasses was off by 3.7% (root mean square). Only one glass had Ti, and every one with nitrogen also had Mg, Sr, Sc, Y or La. The number density is the same quantity over the known mean mass, so it has the same errors. No deposited film was compared, and nor was any gap, formation energy or coordination number.", "properties": {"density": {"bar": "met", "least_change_taken_as_resolved": "8%"}, "number density": {"bar": "met", "least_change_taken_as_resolved": "8%"}}}, "density_g_per_cm3": {"mean": 5.078, "standard_error": 0.013}, "atoms_per_nm3": {"mean": 66.745, "standard_error": 0.169}, "mean_coordination": {"mean": 5.891, "standard_error": 0.011}, "formation_energy_ev_per_atom": {"mean": -3.075, "standard_error": 0.013}, "r2scan_gap_ev": {"mean": 3.101, "standard_error": 0.066}, "hse06_gap_ev": {"mean": 4.136, "standard_error": 0.043}, "each_glass_density_g_per_cm3": [5.109, 4.949, 5.085, 5.113, 5.091, 5.059, 5.051, 5.119, 5.035, 5.037, 5.103, 5.075, 5.077, 5.035, 5.125, 5.192], "neighbours": {"La": {"O": {"number": 6.18, "distance_angstrom": 2.565}, "N": {"number": 1.017, "distance_angstrom": 2.701}}, "Si": {"O": {"number": 2.789, "distance_angstrom": 1.652}, "N": {"number": 1.212, "distance_angstrom": 1.711}}, "Ti": {"O": {"number": 3.411, "distance_angstrom": 1.942}, "N": {"number": 1.306, "distance_angstrom": 1.966}}}, "small_cells": {"asked": 6, "relaxed": 6, "with_hse06": 6, "whose_relaxation_ended_early": 0, "with_crystalline_order": 0}, "run_times": ["a learned potential's quench at 7 K/ps in LAMMPS, 4 melts to a run, 4 runs (397 to 402 atoms): 2,369 to 2,447 s each on 4 vCPUs (Intel Xeon).", "a learned potential's quench of 6 small cells in LAMMPS (80 atoms): 295 s on 4 vCPUs (AMD EPYC).", "r²SCAN relaxation, 6 runs (80 to 82 atoms): 41 to 102 s each on 16 vCPUs (AMD EPYC, Intel Xeon).", "r²SCAN single point, 6 runs (80 to 82 atoms): 7 to 17 s each on 16 vCPUs (AMD EPYC, Intel Xeon).", "HSE06 single point, 6 runs (80 to 82 atoms): 15 to 29 s each on 16 vCPUs (AMD EPYC, Intel Xeon)."]}